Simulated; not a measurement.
{"formula": "Ag2Al2Te3Se", "space_group": "C2", "property": "spin–orbit splittings at the band edges", "method": {"name": "r²SCAN with spin–orbit coupling", "program": "dft", "known_error": "In our tests on 11 semiconductors with no atom heavier than tellurium, r²SCAN's split-off energies were typically 5% under the measured ones (in Carrier and Wei, arXiv:cond-mat/0403409), while its gaps are usually too narrow, and its spin splittings have had only one test against measurement (Sakano et al., arXiv:1205.3005)."}, "notes": ["The bands, and so the gap, were made self-consistent with spin–orbit coupling, with no atom moved.", "Coordinates of k are in the reciprocal axes of the conventional cell.", "The remaining notes are on the crystal's structure and ground state.", "r²SCAN+rVV10 puts Cu's and Ag's filled d levels too high, so such a compound's gap is typically 0.6 to 1.1 eV too narrow, and can close.", "With spin–orbit coupling a gap in r²SCAN+rVV10 is usually too narrow, so it needn't be nearer the real one than the gap without."], "structure": {"cell": {"a": 13.18, "b": 6.29, "c": 6.219, "beta": 117.15}, "sites": [["Ag", "4c", 0.1189, 0, 0.8584], ["Al", "4c", 0.1204, 0.478, 0.3821], ["Te", "2a", 0, 0.711, 0], ["Te", "4c", 0.2501, 0.7352, 0.7304], ["Se", "2b", 0, 0.2704, 0.5]], "relaxed_in": "r²SCAN+rVV10", "starting_structure": "a calculated one from the Open Quantum Materials Database"}, "values": {"r²SCAN_gap_without_the_coupling_eV": 1.66, "r²SCAN_gap_with_the_coupling_eV": 1.54, "valence_top_at": "near k = (0, 0.02, 0)", "conduction_bottom_at": "Γ", "valence_split_off_energy_eV": 0.54, "valence_spin_splitting_meV": 16, "valence_spin_splitting_coefficient_α_eV_Å": 0.38, "conduction_spin_splitting_meV": 0, "conduction_spin_splitting_coefficient_α_eV_Å": 0.14}, "ground_state": {"method": "r²SCAN+rVV10", "program": "dft", "energy_above_hull_meV_per_atom": 16, "magnetic_order": "none"}, "notes_on_the_results": {"notes": ["Without the coupling, the valence edge at Γ has three levels within 269 meV. With it, the second pair of levels there lies 170 meV lower than the first, and the third 655 meV lower. That fits one threefold level which the crystal field has split, with a split-off energy of 539 meV, though the levels' orbitals weren't examined.", "Without the coupling, the conduction edge isn't a threefold level that lies clear of the other bands, so it gets no split-off energy.", "Spins at the valence edge: the band's two branches lie 16 meV apart. The edge lies 0.021 Å⁻¹ from Γ, where time reversal makes them meet, and 4.4 meV higher than the band there. Near Γ they part by 2αk, with a linear coefficient α of 0.38 eV Å across [2 0 1] and next to nothing along it. The spins turn the opposite way to k as k goes round the point, in Dresselhaus's pattern. Their component along any one axis makes up at most 59% of their squared length, with each direction of k weighted by its splitting squared. But the spin–orbit field that splits the branches keeps less to one axis than the spins do, since they follow it more fully along some axes than along others. The field's share, which is the largest α² over the sum of α² along α's three principal axes, is 51%, and counts as the overall share.", "Spins at the conduction edge: the band's two branches lie within 1 meV of each other. Near Γ they part by 2αk, with a linear coefficient α of 0.14 eV Å roughly along [1 0 2] and 0.07 across it. The spins mix Rashba's pattern with a radial one. Their component along any one axis makes up at most 72% of their squared length, with each direction of k weighted by its splitting squared."]}, "run_times": {"this_property": ["r²SCAN single point, 2 runs (8 atoms): 6 s (48 k-points) and 14 s (180 k-points) on 4 vCPUs (AMD EPYC).", "r²SCAN single point with band energies, 2 runs (8 atoms, 48 k-points): 8 s (bands at 5 k-points) and 22 s (bands at 93 k-points) on 4 vCPUs (AMD EPYC).", "r²SCAN+SOC single point with band energies (8 atoms, 48 k-points, with a search for the band edges): 2.1 min on 16 vCPUs (AMD EPYC).", "Together these used 37 vCPU-minutes."]}}